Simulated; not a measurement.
{"series": "Ne through openings in graphene", "what_changes": "the opening", "about": "These values are gathered from the members' own records, and the series may have further members that aren't given here. A pair of members is compared in the methods that have both. The methods disagree on it if two put it in opposite orders, each by more than any stated margin, and it's otherwise too close to tell if one is within that margin. Signs are counted likewise. A percentage is null where the mean size is within the margin. Agreement between methods doesn't show that they're right.", "quantities": [{"quantity": "the highest saddle on the lowest way through that was found, over the free gas and the empty sheet (negative where it's no barrier to a molecule that comes from the gas), in eV", "methods_and_checks": ["Plane-wave PAW DFT in VASP 6.6.1, on a neutral, free-standing sheet. r²SCAN+rVV10 (in TaS₂ and NbS₂, rev-vdW-DF2) relaxed the minima and paths, which the learned potential PET-MAD-S 1.6 proposed, and the other functionals are single points at its structures. Energies are static, with no zero-point terms. This kind missed four of its five marks against measurements, in r²SCAN+rVV10, one of them only for want of two rates. The barriers out of bilayer silica's cage for Ar, Kr and Xe are 1% under, 11% over and 22% over those that we infer from release temperatures on Ru (Zhong et al., Adv. Funct. Mater. 29, 1806583), so their rise from Ar to Xe is 57% too steep. Ten wells on graphene are 19% deeper in all than values scaled from graphite's, and neon's twice as deep. Three wells' heights are within 4%. Of twelve measured limits on rates through perfect sheets, ten are met, and for two we have no rate. We found no measured barrier for a known vacancy, boundary or hole, so those are unchecked. The search can miss a lower path or minimum. Eight random cases were searched again, harder and from another seed: seven gave the same within 2 meV, and one a top 16% higher. In cells 1.8 times as large, three cases on graphene and h-BN had tops and wells within 7%. The other functionals are at the main one's lattice constant, so part of their spread is strain. In graphene and h-BN, RPBE gains about 0.8 eV for each Å by which the sheet's bonds lengthen in all, which can be most of a low barrier, and rev-vdW-DF2 a third of that. On the chalcogenides that turns the relaxations' noise into up to 0.01 eV, or all of helium's well. "], "members": [{"member": "a 21.8° tilt boundary of pentagons and heptagons", "r²SCAN+rVV10": 12.87, "HSE06+D3(BJ)": 13.2, "rev-vdW-DF2": 12.53, "RPBE+D3(0)": 13.03}, {"member": "a Stone–Wales defect", "note": "There is no barrier to give, as on the path that was found the defect's rotated bond has turned back, so that it's a way through the perfect sheet."}, {"member": "no defect", "r²SCAN+rVV10": 15.58, "HSE06+D3(BJ)": 16.29, "rev-vdW-DF2": 15.1, "RPBE+D3(0)": 15.06}, {"member": "a single C vacancy", "note": "Another proposed path gave no reliable top, and could be lower.", "r²SCAN+rVV10": 6.7, "HSE06+D3(BJ)": 7.03, "rev-vdW-DF2": 6.65, "RPBE+D3(0)": 6.8}, {"member": "a divacancy", "r²SCAN+rVV10": 5.75, "HSE06+D3(BJ)": 6.06, "rev-vdW-DF2": 5.84, "RPBE+D3(0)": 6.33}, {"member": "a divacancy rebuilt as three pentagons and three heptagons", "r²SCAN+rVV10": 10.17, "HSE06+D3(BJ)": 10.54, "rev-vdW-DF2": 10.44, "RPBE+D3(0)": 10.79}, {"member": "a divacancy whose 4 rim atoms are replaced by N", "r²SCAN+rVV10": 3.1, "HSE06+D3(BJ)": 3.35, "rev-vdW-DF2": 3.07, "RPBE+D3(0)": 3.26}, {"member": "a divacancy whose 4 rim atoms are replaced by O", "r²SCAN+rVV10": 2.59, "HSE06+D3(BJ)": 2.75, "rev-vdW-DF2": 2.69, "RPBE+D3(0)": 2.92}, {"member": "a divacancy whose 4 rim atoms each carry one H", "r²SCAN+rVV10": 3.25, "HSE06+D3(BJ)": 3.51, "rev-vdW-DF2": 3.17, "RPBE+D3(0)": 3.2}, {"member": "a trivacancy", "note": "In r²SCAN+rVV10 the cell's moment at the top isn't that of the empty sheet and the free gas, so the top and any rate assume that the spin changes freely on the way.", "r²SCAN+rVV10": 2.64, "HSE06+D3(BJ)": 2.85, "rev-vdW-DF2": 2.82, "RPBE+D3(0)": 3.18}, {"member": "a four-atom hole (one C and its three neighbours)", "r²SCAN+rVV10": 1.39, "HSE06+D3(BJ)": 1.58, "rev-vdW-DF2": 1.65, "RPBE+D3(0)": 1.97}, {"member": "a six-atom hole (one ring)", "r²SCAN+rVV10": 0.068, "HSE06+D3(BJ)": 0.109, "rev-vdW-DF2": 0.158, "RPBE+D3(0)": 0.173}, {"member": "a six-atom hole (one ring) whose 6 rim atoms are replaced by N", "r²SCAN+rVV10": 0.043, "HSE06+D3(BJ)": 0.116, "rev-vdW-DF2": 0.135, "RPBE+D3(0)": 0.182}, {"member": "a six-atom hole (one ring) whose 6 rim atoms are replaced by O", "note": "In r²SCAN+rVV10 the top lies under the free gas, so it's a barrier only to a molecule that has settled in a well.", "r²SCAN+rVV10": -0.04, "HSE06+D3(BJ)": 0.032, "rev-vdW-DF2": 0.031, "RPBE+D3(0)": 0.063}, {"member": "a six-atom hole (one ring) whose 6 rim atoms each carry one H", "r²SCAN+rVV10": 0.72, "HSE06+D3(BJ)": 0.88, "rev-vdW-DF2": 0.83, "RPBE+D3(0)": 0.77}, {"member": "a ten-atom hole (two fused rings) whose 8 rim atoms each carry one H", "note": "At the top the sheet's bonds are 0.18 Å longer in all than when it is empty. By a fit across our cases, that alone lowers RPBE+D3(0)'s value by about 0.1 eV, as the sheet isn't at its own lattice constant, so the spread here isn't that of the fully relaxed methods.", "r²SCAN+rVV10": 0.036, "HSE06+D3(BJ)": 0.135, "rev-vdW-DF2": 0.049, "RPBE+D3(0)": -0.05}, {"member": "a 16-atom hole (four rings, fused as in pyrene) whose 10 rim atoms are replaced by O", "note": "In r²SCAN+rVV10 the path's images show no hump of over 0.02 eV, so no saddle was climbed."}, {"member": "a 16-atom hole (four rings, fused as in pyrene) whose 10 rim atoms each carry one F", "note": "In r²SCAN+rVV10 the path's images show no hump of over 0.02 eV, so no saddle was climbed."}], "agreement": {"margin": 0.05, "all methods": {"on_each_member's_sign": {"agree": 12, "disagree": 0, "too_close_to_tell": 3}, "on_each_pair's_order": {"agree": 98, "disagree": 2, "too_close_to_tell": 5}}, "HSE06+D3(BJ) against r²SCAN+rVV10": {"on_each_member's_sign": {"agree": 12, "disagree": 0, "too_close_to_tell": 3}, "on_each_pair's_order": {"agree": 101, "disagree": 0, "too_close_to_tell": 4}, "mean_difference": 0.238, "mean_absolute_difference_as_percent_of_the_mean_size": 5.5, "mean_absolute_difference_in_changes_between_members_as_percent_of_their_mean_size": 3.3}, "rev-vdW-DF2 against r²SCAN+rVV10": {"on_each_member's_sign": {"agree": 12, "disagree": 0, "too_close_to_tell": 3}, "on_each_pair's_order": {"agree": 100, "disagree": 0, "too_close_to_tell": 5}, "mean_difference": 0.0197, "mean_absolute_difference_as_percent_of_the_mean_size": 3.5, "mean_absolute_difference_in_changes_between_members_as_percent_of_their_mean_size": 4.0}, "RPBE+D3(0) against r²SCAN+rVV10": {"on_each_member's_sign": {"agree": 12, "disagree": 0, "too_close_to_tell": 3}, "on_each_pair's_order": {"agree": 98, "disagree": 2, "too_close_to_tell": 5}, "mean_difference": 0.187, "mean_absolute_difference_as_percent_of_the_mean_size": 6.3, "mean_absolute_difference_in_changes_between_members_as_percent_of_their_mean_size": 6.3}}}, {"quantity": "the lowest unbonded minimum that was found at the opening before any hump of the way through, from above, over the free gas and the empty sheet (negative where it binds), in eV", "methods_and_checks": ["Plane-wave PAW DFT in VASP 6.6.1, on a neutral, free-standing sheet. r²SCAN+rVV10 (in TaS₂ and NbS₂, rev-vdW-DF2) relaxed the minima and paths, which the learned potential PET-MAD-S 1.6 proposed, and the other functionals are single points at its structures. Energies are static, with no zero-point terms. This kind missed four of its five marks against measurements, in r²SCAN+rVV10, one of them only for want of two rates. The barriers out of bilayer silica's cage for Ar, Kr and Xe are 1% under, 11% over and 22% over those that we infer from release temperatures on Ru (Zhong et al., Adv. Funct. Mater. 29, 1806583), so their rise from Ar to Xe is 57% too steep. Ten wells on graphene are 19% deeper in all than values scaled from graphite's, and neon's twice as deep. Three wells' heights are within 4%. Of twelve measured limits on rates through perfect sheets, ten are met, and for two we have no rate. We found no measured barrier for a known vacancy, boundary or hole, so those are unchecked. The search can miss a lower path or minimum. Eight random cases were searched again, harder and from another seed: seven gave the same within 2 meV, and one a top 16% higher. In cells 1.8 times as large, three cases on graphene and h-BN had tops and wells within 7%. The other functionals are at the main one's lattice constant, so part of their spread is strain. In graphene and h-BN, RPBE gains about 0.8 eV for each Å by which the sheet's bonds lengthen in all, which can be most of a low barrier, and rev-vdW-DF2 a third of that. On the chalcogenides that turns the relaxations' noise into up to 0.01 eV, or all of helium's well. "], "members": [{"member": "a 21.8° tilt boundary of pentagons and heptagons", "r²SCAN+rVV10": -0.062, "HSE06+D3(BJ)": -0.032, "rev-vdW-DF2": -0.038, "RPBE+D3(0)": -0.031}, {"member": "a Stone–Wales defect", "r²SCAN+rVV10": -0.063, "HSE06+D3(BJ)": -0.029, "rev-vdW-DF2": -0.038, "RPBE+D3(0)": -0.033}, {"member": "no defect", "r²SCAN+rVV10": -0.059, "HSE06+D3(BJ)": -0.03, "rev-vdW-DF2": -0.038, "RPBE+D3(0)": -0.034}, {"member": "a single C vacancy", "r²SCAN+rVV10": -0.056, "HSE06+D3(BJ)": -0.03, "rev-vdW-DF2": -0.035, "RPBE+D3(0)": -0.033}, {"member": "a divacancy", "r²SCAN+rVV10": -0.065, "HSE06+D3(BJ)": -0.031, "rev-vdW-DF2": -0.039, "RPBE+D3(0)": -0.032}, {"member": "a divacancy rebuilt as three pentagons and three heptagons", "r²SCAN+rVV10": -0.061, "HSE06+D3(BJ)": -0.028, "rev-vdW-DF2": -0.036, "RPBE+D3(0)": -0.031}, {"member": "a divacancy whose 4 rim atoms are replaced by N", "r²SCAN+rVV10": -0.075, "HSE06+D3(BJ)": -0.031, "rev-vdW-DF2": -0.049, "RPBE+D3(0)": -0.047}, {"member": "a divacancy whose 4 rim atoms are replaced by O", "r²SCAN+rVV10": -0.075, "HSE06+D3(BJ)": -0.032, "rev-vdW-DF2": -0.045, "RPBE+D3(0)": -0.036}, {"member": "a divacancy whose 4 rim atoms each carry one H", "r²SCAN+rVV10": -0.072, "HSE06+D3(BJ)": -0.037, "rev-vdW-DF2": -0.045, "RPBE+D3(0)": -0.046}, {"member": "a trivacancy", "r²SCAN+rVV10": -0.066, "HSE06+D3(BJ)": -0.032, "rev-vdW-DF2": -0.04, "RPBE+D3(0)": -0.035}, {"member": "a four-atom hole (one C and its three neighbours)", "r²SCAN+rVV10": -0.069, "HSE06+D3(BJ)": -0.024, "rev-vdW-DF2": -0.036, "RPBE+D3(0)": -0.026}, {"member": "a six-atom hole (one ring)", "r²SCAN+rVV10": -0.061, "HSE06+D3(BJ)": -0.042, "rev-vdW-DF2": -0.038, "RPBE+D3(0)": -0.045}, {"member": "a six-atom hole (one ring) whose 6 rim atoms are replaced by N", "r²SCAN+rVV10": -0.083, "HSE06+D3(BJ)": -0.048, "rev-vdW-DF2": -0.049, "RPBE+D3(0)": -0.044}, {"member": "a six-atom hole (one ring) whose 6 rim atoms are replaced by O", "r²SCAN+rVV10": -0.079, "HSE06+D3(BJ)": -0.04, "rev-vdW-DF2": -0.048, "RPBE+D3(0)": -0.045}, {"member": "a six-atom hole (one ring) whose 6 rim atoms each carry one H", "r²SCAN+rVV10": -0.085, "HSE06+D3(BJ)": -0.038, "rev-vdW-DF2": -0.041, "RPBE+D3(0)": -0.049}, {"member": "a ten-atom hole (two fused rings) whose 8 rim atoms each carry one H", "r²SCAN+rVV10": -0.067, "HSE06+D3(BJ)": -0.041, "rev-vdW-DF2": -0.043, "RPBE+D3(0)": -0.058}, {"member": "a 16-atom hole (four rings, fused as in pyrene) whose 10 rim atoms are replaced by O", "r²SCAN+rVV10": -0.048, "HSE06+D3(BJ)": -0.03, "rev-vdW-DF2": -0.033, "RPBE+D3(0)": -0.042}, {"member": "a 16-atom hole (four rings, fused as in pyrene) whose 10 rim atoms each carry one F", "r²SCAN+rVV10": -0.087, "rev-vdW-DF2": -0.054, "RPBE+D3(0)": -0.057}], "agreement": {"margin": 0.02, "all methods": {"on_each_member's_sign": {"agree": 18, "disagree": 0}, "on_each_pair's_order": {"agree": 0, "disagree": 0, "too_close_to_tell": 153}}, "rev-vdW-DF2 against r²SCAN+rVV10": {"on_each_member's_sign": {"agree": 18, "disagree": 0}, "on_each_pair's_order": {"agree": 1, "disagree": 0, "too_close_to_tell": 152}, "mean_difference": 0.0271, "mean_absolute_difference_as_percent_of_the_mean_size": 39.6, "mean_absolute_difference_in_changes_between_members_as_percent_of_their_mean_size": null}, "RPBE+D3(0) against r²SCAN+rVV10": {"on_each_member's_sign": {"agree": 18, "disagree": 0}, "on_each_pair's_order": {"agree": 7, "disagree": 0, "too_close_to_tell": 146}, "mean_difference": 0.0283, "mean_absolute_difference_as_percent_of_the_mean_size": 41.3, "mean_absolute_difference_in_changes_between_members_as_percent_of_their_mean_size": null}, "HSE06+D3(BJ) against r²SCAN+rVV10": {"on_each_member's_sign": {"agree": 17, "disagree": 0}, "on_each_pair's_order": {"agree": 0, "disagree": 0, "too_close_to_tell": 136}, "mean_difference": 0.0336, "mean_absolute_difference_as_percent_of_the_mean_size": 49.8, "mean_absolute_difference_in_changes_between_members_as_percent_of_their_mean_size": null}}}]}